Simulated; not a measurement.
{"material": "Pm-3m NdHg(110) on P4₂/mnm RuO₂(100)", "family": "joints between two conductors", "design": {"substrate": "RuO2", "film": "NdHg", "fit": 1}, "method": "One abrupt interface between two stoichiometric slabs in vacuum, at 0 K, with the film strained to the substrate. Indices are on the axes of each space group's standard setting. Each crystal was relaxed beforehand in r²SCAN+rVV10 in VASP. The learned potential PET-MAD ranked its faces and endings, and with D3 chose the arrangement, and but for magnetic metals and some other magnets set the film's thinning and inner displacements and each slab's far face, which DFT holds as they are. r²SCAN+rVV10 in our DFT code (PAW, 480 eV, dipole correction) relaxed up to 6 Å on each side of the interface, and the same atoms of each slab alone, for up to three pairs of endings. The values are those of the pair with the highest work of separation less the cost of its two cuts, which is the potential's less what the bare slabs gain in DFT.", "check_against_measurements": {"summary": "The works were compared with published values for 30 pairs. The 6 pairs of solid elements, whose values rest on estimated surface energies, were 0.27 J/m² off (root mean square), but the 24 of a metal on a carbide, nitride or boride, mostly measured as liquid drops and then raised by 28% (the median by which the solid metals' calculated surface energies exceed their liquids' measured surface tensions), were 1.3 J/m² too high on average, and their differences hardly beat predicting none (1.15 against 1.26 J/m²). The work functions of 41 faces, nearly all of elements, were 0.31 eV off, and 0.11 eV too low on average. Works between other compounds, and the distance, are unchecked. About a fifth of the library was added after this comparison: most of its magnets, ordered alloys and semimetals, every crystal of over 24 atoms, and those with Pr, Nd or a noble gas.", "properties": {"work of separation": {"bar": "missed, with an error in a change of 1.18 J/m², against a bar of 0.45 and 1.44 for predicting no change", "least_change_taken_as_resolved": "1.45 J/m²"}, "contact potential": {"bar": "missed, with an error in a change of 0.41 eV, against a bar of 0.30 and 0.82 for predicting no change", "least_change_taken_as_resolved": "0.45 eV"}}}, "warnings": ["The 4f electrons of Nd are held in the core, as for a trivalent atom, by pslibrary's PAW files with an added f projector that was set by agreement with VASP.", "Nothing tests how far the two crystals would react in time, or whether this interface could be grown. Other faces, endings or oxygen contents can give very different values."], "caution": "Some of these results are doubtful; see the notes after them.", "substrate": {"formula": "RuO2", "space_group": "P4_2/mnm", "lattice_lengths_A": [4.469, 4.469, 3.11], "face": "(100)", "cells_in_the_ending": 1, "outer_planes_before_relaxing": "O, Ru at 0.9 Å, O at 1.7 Å, O at 2.2 Å", "on_the_relaxed_bare_face": "each element's outermost atom lies at a depth of 0.0 Å for O and 0.9 Å for Ru", "bare_work_function_eV": 5.8}, "film": {"formula": "NdHg", "space_group": "Pm-3m", "lattice_lengths_A": [3.8, 3.8, 3.8], "face": "(110)", "cells_in_the_ending": 1, "outer_planes_before_relaxing": "NdHg, NdHg at 2.7 Å", "on_the_relaxed_bare_face": "each element's outermost atom lies at a depth of 0.0 Å for Nd and 0.0 Å for Hg", "note": "The lattice lengths are the unstrained crystal's, and the bare levels the strained film's.", "bare_work_function_eV": 3.43}, "fit": "2 cells of NdHg(110) on 3 of RuO₂(100), with [1-10] along [01-1], in 41.7 Å² and 74 atoms; the film is strained by +1.8% and +0.2% in the plane and −0.8% along its normal", "values": {"work_of_separation_J_per_m2": 3.96, "shortest_distance_across_A": 2.23, "contact_potential_eV": -2.37}, "standard_errors": {}, "definitions": {"work_of_separation_J_per_m2": "The energy to part the interface into two relaxed slabs, with the film still strained.", "shortest_distance_across_A": "The shortest distance between an atom of the substrate and one of the film.", "contact_potential_eV": "The film's work function less the substrate's, on the bare faces that join."}, "search": ["the learned potential PET-MAD, with D3's dispersion, relaxed 32 placings, and has a work of separation of 3.43 J/m² for this one", "RuO₂ ends, before relaxing and in one cell of its face, in O, Ru at 0.9 Å, O at 1.7 Å, O at 2.2 Å", "NdHg ends, before relaxing and in one cell of its face, in NdHg, NdHg at 2.7 Å", "the potential has no spin, and was given La in place of Nd"], "other_endings": [], "bonding": "shortest distance across 2.23 Å (Nd–O, the film's atom first); contacts within 1.17 times their covalent radii and 0.7 Å of both atoms' shortest: Nd–O 26.4 per nm² at 2.23–2.78 Å, Hg–Ru 7.2 per nm² at 2.75–2.89 Å, Nd–Ru 9.6 per nm² at 2.76–2.93 Å", "structure": {"cell_A": [[3.11, 4.469, 0.0], [-6.22, 4.469, 0.0], [0.0, 0.0, 40.32]], "symbols": "O Ru O O Ru O O Ru O O Ru O O Ru O O Ru O O Ru O O Ru O O Ru O O Ru O O Ru O O Ru O O Ru O O Ru O O Ru O O Ru O O Ru O O Ru O Nd Hg Nd Hg Nd Hg Nd Hg Nd Hg Nd Hg Nd Hg Nd Hg Nd Hg Nd Hg", "substrate_atoms": 54, "positions_from_the_learned_potential_A": [[-3.11, 6.06, 7.09], [-1.56, 6.63, 8.02], [-3.11, 7.6, 8.86], [-1.55, 5.34, 9.39], [-3.11, 4.47, 10.26], [-4.66, 3.6, 11.13], [-3.11, 5.84, 11.64], [-1.56, 6.7, 12.5], [-3.11, 7.57, 13.37], [-1.56, 5.34, 13.87], [-3.11, 4.48, 14.72], [-4.67, 3.62, 15.57], [-3.11, 5.84, 16.12], [-1.57, 6.77, 16.95], [-3.1, 7.65, 17.86], [-1.58, 5.42, 18.37], [-2.98, 4.3, 19.26], [-4.6, 3.47, 20.15], [-0.0, 1.59, 7.09], [-4.67, 6.63, 8.02], [0.0, 3.13, 8.86], [-4.67, 5.34, 9.39], [0.0, 0.01, 10.26], [1.56, 3.6, 11.13], [0.0, 1.37, 11.64], [1.56, 2.23, 12.5], [-0.0, 3.1, 13.37], [-4.67, 5.34, 13.87], [-0.0, 0.01, 14.74], [1.55, 3.59, 15.61], [0.03, 1.34, 16.16], [-4.63, 6.7, 17.03], [0.02, 3.07, 17.85], [-4.56, 5.44, 18.58], [-6.16, 4.54, 19.24], [1.45, 3.68, 20.16], [-0.0, 6.06, 7.09], [-1.56, 2.16, 8.02], [-3.11, 3.13, 8.86], [1.56, 5.34, 9.39], [0.0, 4.47, 10.26], [-1.55, 3.6, 11.13], [0.0, 5.84, 11.64], [-1.56, 2.23, 12.5], [-3.11, 3.1, 13.37], [1.56, 5.34, 13.87], [0.0, 4.47, 14.74], [-1.55, 3.6, 15.57], [-0.0, 5.84, 16.1], [-1.55, 2.25, 16.96], [-3.13, 3.17, 17.74], [-1.48, 1.07, 18.51], [-0.01, 4.58, 18.92], [-2.33, 4.72, 21.1], [-0.25, 4.09, 33.23], [-3.36, 2.97, 33.07], [-1.79, 1.86, 30.35], [-1.79, 5.22, 30.56], [-0.24, 4.1, 27.63], [-3.35, 2.98, 27.63], [-1.76, 1.82, 24.95], [-1.85, 5.18, 24.9], [-0.27, 4.1, 21.66], [-3.32, 2.86, 22.5], [-3.36, 6.33, 33.23], [-0.25, 0.74, 33.07], [-4.9, 4.1, 30.35], [1.32, 2.99, 30.56], [-3.35, 6.33, 27.63], [-0.24, 0.75, 27.63], [-4.95, 4.14, 24.91], [1.38, 2.97, 24.54], [-3.2, 6.78, 21.12], [-0.14, 0.96, 22.29]], "relaxed_positions_A": [[-3.11, 6.06, 7.09], [-1.56, 6.63, 8.02], [-3.11, 7.6, 8.86], [-1.55, 5.34, 9.39], [-3.11, 4.47, 10.26], [-4.66, 3.6, 11.13], [-3.11, 5.84, 11.64], [-1.56, 6.7, 12.5], [-3.11, 7.57, 13.37], [-1.56, 5.34, 13.87], [-3.11, 4.47, 14.73], [-4.66, 3.61, 15.6], [-3.14, 5.84, 16.09], [-1.57, 6.71, 16.91], [-3.09, 7.58, 17.91], [-1.58, 5.37, 18.36], [-2.65, 3.36, 19.65], [-4.48, 3.95, 20.5], [-0.0, 1.59, 7.09], [-4.67, 6.63, 8.02], [0.0, 3.13, 8.86], [-4.67, 5.34, 9.39], [0.0, 0.01, 10.26], [1.56, 3.6, 11.13], [0.0, 1.37, 11.64], [1.56, 2.23, 12.5], [0.0, 3.1, 13.37], [-4.67, 5.34, 13.87], [-0.0, 0.01, 14.73], [1.56, 3.61, 15.61], [0.01, 1.38, 16.1], [-4.68, 6.72, 16.98], [-0.0, 3.12, 17.81], [-4.66, 5.49, 18.44], [-6.1, 4.59, 19.26], [1.55, 3.41, 20.1], [-0.0, 6.06, 7.09], [-1.56, 2.16, 8.02], [-3.11, 3.13, 8.86], [1.56, 5.34, 9.39], [0.0, 4.47, 10.26], [-1.55, 3.6, 11.13], [0.0, 5.84, 11.64], [-1.56, 2.23, 12.5], [-3.11, 3.1, 13.37], [1.56, 5.34, 13.87], [0.0, 4.46, 14.73], [-1.56, 3.59, 15.62], [-0.0, 5.82, 16.1], [-1.55, 2.23, 16.99], [-3.15, 2.94, 17.89], [-1.47, 0.91, 18.43], [-0.04, 4.55, 19.11], [-2.15, 4.45, 21.46], [0.23, 3.53, 32.48], [-2.88, 2.41, 32.33], [-1.31, 1.3, 29.6], [-1.31, 4.66, 29.81], [0.24, 3.54, 26.88], [-2.88, 2.42, 26.88], [-1.18, 1.46, 24.48], [-1.13, 5.08, 24.36], [-0.32, 2.99, 21.38], [-2.99, 1.46, 21.61], [-2.88, 5.77, 32.48], [0.23, 0.18, 32.33], [-4.42, 3.54, 29.6], [1.8, 2.42, 29.81], [-2.88, 5.77, 26.88], [0.24, 0.18, 26.88], [-3.87, 4.07, 22.84], [1.99, 2.52, 24.3], [-2.99, 6.24, 19.96], [-0.55, -0.14, 22.06]], "largest_force_eV_per_A": 0.088}, "notes_on_the_results": {"warnings": ["The joined cell has rearranged, moving an atom of O in RuO₂ by 1.7 Å and an atom of Nd in NdHg by 1.7 Å, and another search could end elsewhere.", "The crystals have begun to react or mix, and the values include that. These atoms have lost at least half of their shortest bonds to their own crystal, and are bonded to the other: 1 O of RuO₂ (from Ru to Nd) and 1 Nd of NdHg (from Hg to O).", "In the joined cell, through much of the slab of NdHg, some distances between neighbours have changed by about 0.5 Å beyond any strain, so it may no longer have the structure that is named."]}, "run_times": ["structure search with the learned potential PET-MAD and D3 (74 atoms): 277 s on 16 vCPUs (AMD EPYC).", "r²SCAN+rVV10 relaxation of a slab in our DFT code, 4 runs (20 to 74 atoms): 51 to 1,088 s each on 16 vCPUs (AMD EPYC, Intel Xeon).", "r²SCAN+rVV10 single point of a slab in our DFT code, 3 runs (20 to 74 atoms): 45 to 232 s each on 16 vCPUs (Intel Xeon)."]}